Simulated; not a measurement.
{"formula": "BiUS4", "space_group": "P2/m", "property": "refractive index and optical absorption", "method": {"name": "r²SCAN+rVV10 by independent particles, moved to HSE06's gap, without excitons, local fields, phonons or spin–orbit coupling", "program": "dft", "known_error": "We have no test on magnets, and in our tests on 54 other crystals with direct gaps over 1.2 eV, it missed the refractive index measured below the gap by 3% on average."}, "notes": ["Spin–orbit coupling, which is left out, splits a partly filled f shell, and may change the gap and this spectrum markedly.", "The onsets share the error of HSE06's gap. We have no test on such magnets, and in our tests on four magnetic dioxides of actinides HSE06 missed the measured gap by 0.3 eV on average.", "The remaining notes are on the crystal's structure and ground state.", "A partly filled 5f shell has several states in r²SCAN, and a calculation can end in one that is up to 0.1 eV per atom above the lowest, with another gap and another ranking of the magnetic orders.", "The ground state's moments on uranium are the spins alone, without the orbital moments that spin–orbit coupling brings. The real moments on uranium, and their order, may be quite different, or they may vanish.", "r²SCAN puts the filled 5f levels of uranium too high and the empty ones too low, so the real gap may be much wider than r²SCAN's.", "The ground state's two gaps alone don't show whether spin–orbit coupling has inverted the bands.", "With spin–orbit coupling a gap in r²SCAN+rVV10 is usually too narrow, unless the bands are inverted, so it needn't be nearer the real one than the gap without.", "r²SCAN+rVV10 can choose the wrong magnetic order, or give one to a crystal that really has none."], "values": {"refractive_index_at_long_wavelengths": 2.73, "electronic_permittivity": 7.44, "refractive_index_at_589_nm": 2.97, "refractive_index_at_589_nm_by_polarisation": {"along a": 2.57, "along b": 3.09, "along c": 3.22}, "birefringence_at_long_wavelengths": 0.498, "birefringence_at_589_nm": 0.644, "abbe_number": null, "onset_of_direct_absorption_at_1_per_μm_eV": 2.65, "onset_above_band_gap_eV": 0.57, "onset_of_direct_absorption_at_10_per_μm_eV": 3.25, "direct_absorption_at_589_nm_per_μm": 0, "efficiency_of_an_ideal_solar_cell_0.5_μm_thick_by_direct_absorption_percent": 8.0}, "structure": {"cell": {"a": 5.805, "b": 4.027, "c": 6.912, "beta": 90.41}, "sites": [["Bi", "1a", 0, 0, 0], ["U", "1f", 0, 0.5, 0.5], ["S", "2m", 0.2416, 0, 0.3535], ["S", "2n", 0.2495, 0.5, 0.8109]], "relaxed_in": "r²SCAN+rVV10", "starting_structure": "a calculated one from the Open Quantum Materials Database"}, "ground_state": {"method": "r²SCAN+rVV10", "program": "dft", "energy_above_hull_meV_per_atom": 58, "magnetic_order": "antiferromagnetic"}, "notes_on_the_results": {"notes": ["Every transition is moved up by 1.06 eV, which makes the least direct gap 2.20 eV, as in HSE06. The band gap in HSE06 is 2.07 eV, and without phonons nothing is absorbed between the two.", "The transition across r²SCAN+rVV10's least direct gap is forbidden or nearly so: its Kane energy 2|p|²/m is under 0.01 eV. The first transition at that point whose mean Kane energy is 1 eV or more lies 1.42 eV higher.", "Direct absorption that is under 1 per μm, but can still matter in a thick piece, begins at the least direct gap of 2.20 eV.", "Some polarisation reaches 1 per μm at 2.62 eV, and at 2.72 eV all of them do, a spread of 0.10 eV. The first polarisation lies along b and the last at 33° from a, 90° apart.", "Up to 9 eV, the mean ε₂, smoothed by 0.1 eV, has peaks of 8.1 at 3.7 eV and 16 at 5.5 eV.", "The mean index rises by 0.2780 from 656 to 486 nm, for an Abbe number of 7.1, which doesn't count, since the crystal absorbs at or near those wavelengths.", "Sunlight (AM1.5G) offers 13.0 mA/cm² above the band gap of 2.07 eV, of which a film 500 nm thick on a mirror, with no reflection at its front, absorbs 5.0 by direct transitions. With only the radiative loss of a perfect absorber with that gap, a film's efficiency would be 8.0%.", "In a magnet one shift for all transitions is crude, and those within an ion's own shell, which colour many such crystals, are missing. Local fields would lower the index and the absorption most for light polarised perpendicular to its layers. In our tests on four layered semiconductors, that index less the one within the layers was 0.2 to 0.6 too high, so a large birefringence may be half the real one, and a small one many times too small or of the wrong sign. With Bi and uranium, spin–orbit coupling could lower the edge by anything from almost nothing to about 1.2 eV, and no value from this spectrum is corrected for that. If p, d or f levels of Bi and uranium form a band edge, spin–orbit coupling mixes them, which can brighten a weak or forbidden transition, though not one that parity forbids, and can shrink the spread between polarisations. r²SCAN+rVV10 misplaces the f levels of uranium, so the transitions from or to them are unreliable."]}, "run_times": {"this_property": ["HSE06 single point with band energies, 2 runs (12 atoms, 36 k-points, bands at 4 k-points, spin-polarised): 3.3 to 6.5 min each on 16 vCPUs.", "PBEsol+U single point, 2 runs (12 atoms, 9 k-points, spin-polarised): 6 to 13 s each on 4 vCPUs.", "PBEsol+U search for the lowest filling of the orbitals (12 atoms, 9 k-points, spin-polarised, light settings): 10 s on 4 vCPUs (Intel Xeon).", "r²SCAN+rVV10 single point with independent-particle optics, 2 runs (12 atoms, 120 k-points, spin-polarised): 48 s (1 k-point for the optics, 43 empty bands) and 15 min (83 empty bands, k·p interpolation between the k-points) on 16 vCPUs (Intel Xeon).", "Together these used 6.9 vCPU-hours."]}}